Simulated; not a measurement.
{"formula": "Bi3O3(AsO4)", "space_group": "R3m", "property": "second-order optical susceptibility", "method": {"name": "r²SCAN perturbation theory to third order, for the electrons at low frequency with the ions held", "program": "The DFT code, with our own scripts for the figures over directions", "known_error": "In our tests on 17 crystals with gaps over 1.5 eV in r²SCAN, a main entry was typically 15% from the one measured with infrared light and at worst 3 times it, in NaNO₂, and small entries were far rougher."}, "notes": ["The response has local fields but no excitons, and keeps r²SCAN's own gap, which is about 2.7 eV on its k-mesh, though a mesh can miss the band edges.", "d is half of χ⁽²⁾, in Voigt's notation with x along a and z along c. Symmetry, and Kleinman's at low frequency, gives the entries that aren't listed, and all change sign in the inverted crystal.", "A powder's d is Kurtz and Perry's root mean square over orientations, which ignores phase matching. The largest d is a size, without its sign.", "A direction in square brackets is a lattice vector's.", "Where a cation has a lone pair, as Pb, Bi and Sn can, r²SCAN can greatly overstate the polar distortion, as it did in PbTiO₃ and Sn₂P₂S₆.", "The tests that give the known error had no compound of Bi.", "The values leave out spin–orbit coupling.", "The remaining notes are on the crystal's structure and ground state.", "With spin–orbit coupling a gap in r²SCAN is usually too narrow, so it needn't be nearer the real one than the gap without."], "caution": "The crystal's structure or ground state is in some doubt; see the notes after the results.", "values": {"powder_d_pm_per_V": 6.75, "largest_d_with_pump_and_harmonic_polarised_alike_pm_per_V": 9.02, "light_polarised_for_that_d": "along [1 −1 1]", "d_pm_per_V": {"d33": -6.84, "d22": -4.88, "d31": -4.37}, "refractive_indices_for_light_polarised": {"across c": 2.19, "along c": 2.302}, "miller_ratio_pm_per_V": 0.108}, "structure": {"cell": {"a": 7.977, "c": 9.29}, "sites": [["Bi", "9b", 0.1563, 0.8437, 0], ["As", "3a", 0, 0, 0.6456], ["O", "3a", 0, 0, 0.8309], ["O", "9b", 0.2083, 0.7917, 0.7457], ["O", "9b", 0.2177, 0.7823, 0.2473]], "relaxed_in": "r²SCAN", "starting_structure": "a calculated one, made by putting other elements into a structure from the Materials Project or the Crystallography Open Database and relaxing it with the learned potential PET-OMat"}, "ground_state": {"method": "r²SCAN", "program": "dft", "energy_above_hull_meV_per_atom": 57, "magnetic_order": "none"}, "notes_on_the_results": {"notes": ["Miller's ratio is the powder's d over the cube of the mean linear susceptibility. The run bounds its own numerical error at 0.06 pm/V in an entry of d.", "The remaining notes are on the crystal's structure and ground state.", "In a separate calculation of its elastic constants at 0 K, a strain lowered the structure's energy, so it came out mechanically unstable. These values are for it undistorted.", "Without spin–orbit coupling, a wide gap in r²SCAN of an oxide of Bi is typically within about 10% of the measured edge of absorption."]}, "run_times": {"this_property": ["r²SCAN DFPT Raman tensors and χ⁽²⁾ with their ground state (11 atoms, 4×4×4 k-mesh, 6×6×6 k-mesh for the density and further k-points of its own for the field's response): 52 s on 16 vCPUs (Intel Xeon)."]}}